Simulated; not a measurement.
{"formula": "Zr2CoIrAs2", "space_group": "Pm", "property": "effective masses", "method": {"name": "r²SCAN without spin–orbit coupling or phonons, as the bare bands' conductivity masses, averaged over each edge's carriers at 300 K", "program": "The DFT code and BoltzTraP2 26.3.1", "known_error": "We have no test on the edges of a gap that may lie between d levels, whose masses depend strongly on the functional."}, "notes": ["A carrier's mass is the harmonic mean over directions.", "The distance to the next band is the least at one k-point, among the states within 0.1 eV of the edge.", "Spin–orbit coupling on its heavy atoms can change the masses markedly.", "Coordinates of k are in the reciprocal axes of the conventional cell.", "The remaining notes are on the crystal's structure and ground state.", "r²SCAN puts the magnetic metals Cr, Fe and Co too low in energy beside many of their compounds, so one that has been made can seem unstable, most of all where that element is among its competing phases.", "The gap in r²SCAN is typically 20 to 30% too narrow, by our tests."], "structure": {"cell": {"a": 7.327, "b": 4.216, "c": 13.997, "beta": 99.78}, "sites": [["Zr", "1a", 0, 0, 0], ["Zr", "1a", 0.2387, 0, 0.7501], ["Zr", "1a", 0.488, 0, 0.5035], ["Zr", "1a", 0.7461, 0, 0.2418], ["Zr", "1b", 0.0097, 0.5, 0.5059], ["Zr", "1b", 0.2449, 0.5, 0.2415], ["Zr", "1b", 0.5029, 0.5, 0.0057], ["Zr", "1b", 0.7641, 0.5, 0.7584], ["Co", "1a", 0.1851, 0, 0.5663], ["Co", "1a", 0.6884, 0, 0.0604], ["Co", "1a", 0.9402, 0, 0.8173], ["Co", "1b", 0.1855, 0.5, 0.0595], ["Ir", "1a", 0.4343, 0, 0.3108], ["Ir", "1b", 0.4382, 0.5, 0.8157], ["Ir", "1b", 0.6881, 0.5, 0.5671], ["Ir", "1b", 0.9361, 0.5, 0.3122], ["As", "1a", 0.1237, 0, 0.3805], ["As", "1a", 0.3707, 0, 0.1182], ["As", "1a", 0.6345, 0, 0.8802], ["As", "1a", 0.882, 0, 0.631], ["As", "1b", 0.1217, 0.5, 0.8798], ["As", "1b", 0.3674, 0.5, 0.6269], ["As", "1b", 0.6239, 0.5, 0.3766], ["As", "1b", 0.8737, 0.5, 0.1184]], "relaxed_in": "r²SCAN", "starting_structure": "a calculated one from the Open Quantum Materials Database"}, "values": {"electron_mass_mₑ": 2.7, "electron_masses_by_direction_mₑ": {"along a": 1.5, "along b": 2.6, "normal to the ab plane": 17}, "electron_density_of_states_mass_mₑ": 2.6, "effective_density_of_conduction_states_at_300_K_per_cm3": 1e+20, "conduction_bottom_at": "zone-boundary point k = (0.5, 0.5, 0)", "distance_to_the_next_conduction_band_eV": 0.23, "hole_mass_mₑ": 0.95, "hole_masses_by_direction_mₑ": {"along b": 0.62, "along a": 0.71, "normal to the ab plane": 6.6}, "hole_density_of_states_mass_mₑ": 1.5, "effective_density_of_valence_states_at_300_K_per_cm3": 4.8e+19, "valence_top_at": "Γ", "distance_to_the_next_valence_band_eV": 0.0}, "ground_state": {"method": "r²SCAN", "program": "dft", "energy_above_hull_meV_per_atom": 25, "magnetic_order": "none"}, "run_times": {"this_property": ["r²SCAN single point with band energies, 6 runs (24 atoms, 24 k-points): from 41 s (bands at 44 k-points) to 5.7 min (bands at 320 k-points) on 16 vCPUs, summing to 14 min.", "BoltzTraP2, band interpolation and Boltzmann transport (24 atoms, 12 bands, 706 irreducible k-points): 25 s on 4 vCPUs (AMD EPYC).", "Together these used 3.9 vCPU-hours."]}}